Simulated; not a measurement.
{"guest": "Cl", "face": "RhAl(110)", "about": "Cl in place of Al, from the face inwards. That bears on whether it gathers at the face of a growing film of RhAl, or is buried in it. The face was cut from the crystal with a = 2.99 Å, with Al and Rh outermost.", "method": "Plane-wave PAW DFT in VASP 6.6.1, with its usual datasets at 450 eV. rev-vdW-DF2 made the structures, from the proposals of the learned potential PET-MAD. RPBE, BEEF-vdW and r²SCAN+rVV10 are single points on those, with all lengths scaled to each one's own lattice. The face is an ideal one, in a small cell with no other defect, and energies are electronic unless they say otherwise. The slab is Al36Rh36, 10.7 Å thick with its lowest 24 atoms held, in a cell of 0.76 nm² by 24.1 Å. Its k-mesh is 3×3 for structures and 4×4 shifted for energies, which are extrapolated from a Gaussian smearing of 0.2 eV, and have a dipole correction. The slab's runs have no spin, and each state was tested for a magnet from one start in rev-vdW-DF2. Against rev-vdW-DF2's, lengths are +1.1% in RPBE, +0.7% in BEEF-vdW, -0.5% in r²SCAN+rVV10. The guest is counted from HCl less ½ H2, in the gas, and the atom that it replaces from solid Al, which needn't be in equilibrium with this compound.", "search": "One Al atom was replaced in each of 3 of its planes. At each site, PET-MAD relaxed 32 starts up to 1.5 Å off the site, and DFT the lowest one or two that stayed within 2.4 Å of it and left the other atoms on theirs. Any structure in which whole planes of the film had slid was set aside, even if lower, since these values are for the unfaulted film. The guest may be lower between the atoms, on top of the face, or where a neighbour has filled the site, none of which is sought here, and nor is any barrier.", "known_errors": ["Our check against measurements, mostly quoted ones, had only lone atoms in pure metals, with no halogen and only two on a lattice site. It added the interstitials' zero-point energies. For the deepest H's energy against the enthalpy of solution in the bulk, in 14 cases (H), rev-vdW-DF2 was off by a mean 0.11 eV (24% of their mean size), and by 21% in the changes between them, which met our mark. The first figure is 42% in RPBE, 52% in BEEF-vdW and 23% in r²SCAN+rVV10. For the face's state against the deepest, beside the enthalpy of segregation, in 15 cases (C, S, Si and H), rev-vdW-DF2 was off by a mean 0.29 eV (23% of their mean size), and by 56% in the changes between them, which missed our mark. The first figure is 25% in RPBE, 25% in BEEF-vdW and 30% in r²SCAN+rVV10. Those on a lattice site were off by 0.70 eV (50%) and 0.75 eV (79%), against measurements that we had marked beforehand as weak.", "In random samples, the differences between a case's states and tops moved by a mean 0.01 eV (1% of their mean size) and at most 0.10 eV, in 174 cases, with two more k-points each way in rev-vdW-DF2. Lone atoms' formation energies then moved by a mean 0.01 eV (1% of their mean size) and at most 0.14 eV, in 171 cases. The Bader charges' grid wasn't tested.", "Our DFT code, a second code with its own datasets, differed on the energies between states and tops by a mean 0.02 eV (1% of their mean size) and at most 0.14 eV, in 122 cases, and in r²SCAN+rVV10 by a mean 0.02 eV (1% of their mean size) and at most 0.15 eV, in 122 cases. It didn't repeat the formation energies.", "On lattice sites, a larger slab moved those differences in rev-vdW-DF2 by a mean 0.11 eV (13% of their mean size) and at most 0.53 eV, in 18 cases, and the formation energies by a mean 0.09 eV (5% of their mean size) and at most 0.59 eV, in 20 cases.", "Between the atoms, a larger slab moved those differences in rev-vdW-DF2 by a mean 0.08 eV (4% of their mean size) and at most 0.37 eV, in 9 cases, and the formation energies by a mean 0.05 eV (4% of their mean size) and at most 0.20 eV, in 9 cases.", "With three times the starts, on the same potential, 1 of 119 states and 1 of 15 tops were new or over 0.05 eV lower."], "sites": [{"site_under_the_outermost_atoms_Å": 0.0, "the_guest_lies": "beside or over the vacancy, rather than in it", "formation_energy_eV": {"rev-vdW-DF2": 1.45, "RPBE": 1.66, "BEEF-vdW": 1.32, "r²SCAN+rVV10": 1.44, "range": "0.34 eV, 23% of their mean size", "signs": "agree"}, "energy_over_that_at_4.3_Å_eV": {"rev-vdW-DF2": -4.4, "RPBE": -4.74, "BEEF-vdW": -4.71, "r²SCAN+rVV10": -5.2, "range": "0.80 eV, 17% of their mean size", "signs": "agree"}, "in_rev-vdW-DF2": {"move_off_the_site_Å": 1.82, "height_over_the_clean_face's_outermost_atoms_Å": 1.34, "nearest_neighbours_Å": {"Al": [2.31], "Rh": [2.66, 2.67]}, "bader_charge_e": -0.65, "largest_move_of_a_film_atom_Å": 0.12, "it_and_its_neighbours_Å": "Cl 0.00 0.00 1.34; Al 0.62 -1.69 -0.11; Rh -1.95 -0.94 -0.20; Rh 2.12 0.51 -0.20"}}, {"site_under_the_outermost_atoms_Å": 2.2, "the_guest_lies": "in the site", "formation_energy_eV": {"rev-vdW-DF2": 5.32, "RPBE": 5.95, "BEEF-vdW": 5.62, "r²SCAN+rVV10": 5.95, "range": "0.63 eV, 11% of their mean size", "signs": "agree"}, "energy_over_that_at_4.3_Å_eV": {"rev-vdW-DF2": -0.53, "RPBE": -0.44, "BEEF-vdW": -0.4, "r²SCAN+rVV10": -0.69, "range": "0.29 eV, 56% of their mean size", "signs": "agree"}, "in_rev-vdW-DF2": {"move_off_the_site_Å": 0.39, "height_over_the_clean_face's_outermost_atoms_Å": -1.79, "nearest_neighbours_Å": {"Rh": [2.28, 2.28, 2.65, 2.65, 2.66, 2.66]}, "bader_charge_e": -0.41, "largest_move_of_a_film_atom_Å": 0.16, "it_and_its_neighbours_Å": "Cl 0.00 0.00 -1.79; Rh -0.53 1.51 -0.17; Rh 0.53 -1.51 -0.17; Rh 2.51 -0.73 -2.23; Rh -2.51 0.73 -2.23; Rh 1.50 2.15 -2.24; Rh -1.50 -2.15 -2.24"}}, {"site_under_the_outermost_atoms_Å": 4.3, "the_guest_lies": "in the site", "formation_energy_eV": {"rev-vdW-DF2": 5.85, "RPBE": 6.39, "BEEF-vdW": 6.03, "r²SCAN+rVV10": 6.64, "range": "0.79 eV, 13% of their mean size", "signs": "agree"}, "in_rev-vdW-DF2": {"move_off_the_site_Å": 0.08, "height_over_the_clean_face's_outermost_atoms_Å": -4.23, "nearest_neighbours_Å": {"Rh": [2.55, 2.55, 2.65, 2.65, 2.65, 2.65, 2.73, 2.73], "Al": [3.0, 3.0, 3.0, 3.0, 3.05, 3.05]}, "bader_charge_e": -0.44, "largest_move_of_a_film_atom_Å": 0.08, "it_and_its_neighbours_Å": "Cl 0.00 0.00 -4.23; Rh -0.51 1.44 -2.18; Rh 0.51 -1.44 -2.18; Rh -2.55 0.72 -4.30; Rh 2.55 -0.72 -4.30; Rh 1.53 2.16 -4.30; Rh -1.53 -2.16 -4.30; Rh -0.51 1.45 -6.48; Rh 0.51 -1.45 -6.48; Al 2.01 0.71 -2.12; Al -2.01 -0.71 -2.12; Al -1.00 2.83 -4.30; Al 1.00 -2.83 -4.30; Al -1.99 -0.70 -6.43; Al 1.99 0.70 -6.43"}}], "run_times": ["rev-vdW-DF2 single points on a crystal at several volumes in VASP, 2 runs (1 to 2 atoms): 364 to 419 s each on 16 vCPUs (AMD EPYC).", "RPBE single points on a crystal at several volumes in VASP, 2 runs (1 to 2 atoms): 19 to 27 s each on 16 vCPUs (AMD EPYC).", "BEEF-vdW single points on a crystal at several volumes in VASP, 2 runs (1 to 2 atoms): 347 to 402 s each on 16 vCPUs (AMD EPYC).", "r²SCAN+rVV10 single points on a crystal at several volumes in VASP, 2 runs (1 to 2 atoms): 100 to 111 s each on 16 vCPUs (AMD EPYC).", "a search with the learned potential PET-MAD, 4 runs (72 atoms): 43 to 82 s each on 16 vCPUs (AMD EPYC).", "rev-vdW-DF2 relaxation of a slab in VASP, with the learned potential PET-MAD choosing the steps, 6 runs (72 atoms): 665 to 1,335 s each on 16 vCPUs (AMD EPYC).", "rev-vdW-DF2 single point on a slab in VASP, with Bader's charges by critic2, 4 runs (72 atoms): 408 to 1,005 s each on 16 vCPUs (AMD EPYC).", "RPBE, BEEF-vdW and r²SCAN+rVV10 single points on a slab in VASP, 4 runs (72 atoms): 2,418 to 4,660 s each on 16 vCPUs (AMD EPYC, Intel Xeon).", "rev-vdW-DF2 test for spin in VASP, 4 runs (72 atoms): 3,651 to 9,857 s each on 16 vCPUs (AMD EPYC).", "rev-vdW-DF2 relaxation of a molecule, and its single points in four functionals, in VASP, 2 runs (2 atoms): 132 to 182 s each on 16 vCPUs (AMD EPYC)."]}